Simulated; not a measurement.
{"formula": "CaAgAsO4", "space_group": "Cmcm", "property": "lattice thermal conductivity", "of": {"temperature_K": 600}, "method": {"name": "the phonons' Boltzmann equation with three-phonon, four-phonon and isotope scattering, and wave-like tunnelling between branches, on forces from r²SCAN", "program": "The DFT code, phono3py 4.13 and FourPhonon 1.3, with our own scripts for the force constants", "known_error": "In our tests near 300 K, some in PBEsol, crystals that were too anharmonic for this method or had imaginary modes came out at 0.3 to 4 times the measured value."}, "notes": ["The crystal is taken as perfectly ordered, and any mixing of its elements on one kind of site, as in a solid solution, would usually lower the conductivity, and greatly if their masses differ widely.", "An element's sites are numbered in the order in which the structure lists them.", "Wavevectors q are in the reciprocal axes of the conventional cell. After ≡ comes the shortest equivalent one.", "The remaining notes are on the crystal's structure and ground state.", "r²SCAN puts Cu's and Ag's filled d levels too high, so such a compound's gap is typically 0.8 to 1.5 eV too narrow, and can close."], "caution": "Some of these results are doubtful; see the notes after them.", "values": {"conductivity_W_per_m_K": null}, "structure": {"cell": {"a": 5.834, "b": 9.414, "c": 7.067}, "sites": [["Ag", "4c", 0, 0.3139, 0.25], ["Ca", "4a", 0, 0, 0], ["As", "4c", 0, 0.6531, 0.25], ["O", "8f", 0, 0.2415, 0.5581], ["O", "8g", 0.2337, 0.5437, 0.25]], "relaxed_in": "r²SCAN", "starting_structure": "a calculated one from the Materials Project"}, "ground_state": {"method": "r²SCAN", "program": "dft", "energy_above_hull_meV_per_atom": 0, "magnetic_order": "none"}, "notes_on_the_results": {"notes": ["The conductivity isn't settled, since at 600 K the calculated widths of its phonons are on average 9.2% of their frequencies, and we trust this perturbation theory only up to 8%. The fitted force constants give no imaginary phonon.", "The solution itself came to 1.74 W/(m K), as a mean over directions. That and the figures below may be far off, and count as no values. In our tests, crystals that were too anharmonic mostly came out at 0.4 to 0.9 times their measured conductivities, but CuI at 4 times. The force constants were fitted to the forces in 100 randomly displaced supercells, with Born charges found by perturbation theory with r²SCAN.", "By direction, the solution came to 1.40 W/(m K) along a, 1.36 along b and 2.45 along c.", "The heat capacity is 2.76 MJ/(m³ K). In displacements as large as classical thermal motion's, the cubic forces are 25% of the harmonic ones. The strongest bonds set that figure, which says little of a loosely held atom. Over all the modes, most of which carry little heat, the phonons' widths are on average 9.2% of their frequencies. Four-phonon collisions make 27% of the scattering of those that carry the heat.", "Half of the heat is carried by phonons below 57 cm⁻¹, and nine tenths below 237, in a spectrum that reaches 891 and whose widest gap runs from 468 to 749. Half is carried by free paths of over 3.0 nm, in modes that hold 2.4% of the heat capacity. Half is carried by phonons that are faster than 2.4 km/s, and half by those that live longer than 1.2 ps. These medians follow whichever modes still carry the heat, so more scattering can raise them.", "By frequency, in steps of 50 cm⁻¹ from zero, the shares of the heat are 43, 27, 11, 6, 4, 3 and 1%, with 5% above 350. By branch, counted from the lowest at each wavevector, the first 6 carry 18, 17, 11, 10, 8 and 3%, and the other 36 together 33%.", "These are the 8 modes with the largest shares of the heat on this mesh of 630 wavevectors, each with its number of equivalent wavevectors, its frequency, speed and lifetime, and their joint share: branch 2 at q = (0, 0, 1/7), ×2, 18 cm⁻¹, 2.7 km/s, 31 ps, 2.4%; branch 2 at q = (0, 1/5, 0), ×2, 17 cm⁻¹, 2.2 km/s, 39 ps, 2.2%; branch 4 at q = (0, 1/5, 0), ×2, 41 cm⁻¹, 5.6 km/s, 5.4 ps, 2.0%; branch 2 at q = (1/9, 1/5, 0), ×4, 29 cm⁻¹, 2.9 km/s, 12 ps, 1.9%; branch 3 at q = (0, 0, 1/7), ×2, 39 cm⁻¹, 5.6 km/s, 5.3 ps, 1.9%; branch 1 at q = (1/9, 0, 0), ×2, 14 cm⁻¹, 2.2 km/s, 35 ps, 1.8%; branch 2 at q = (0, 1/5, 1/7), ×4, 28 cm⁻¹, 2.9 km/s, 11 ps, 1.7%; branch 1 at q = (1/9, 0, 1/7), ×4, 22 cm⁻¹, 2.4 km/s, 15 ps, 1.5%. The modes nearest Γ also stand for the longer waves that the mesh misses, so their shares, and those of the lowest frequencies, depend on the mesh. The four-phonon rates are sampled at random, so the lifetime and share of a mode that is scattered mostly that way can be far off.", "It would be 31% higher without four-phonon scattering, the same with one isotope of each element, and 1% lower by relaxation times, which treat every collision as resisting the flow. Tunnelling between modes gives 33% of it, or 0.58 W/(m K), which is left out of the shares of the heat above. Our own correction for the longest sound waves, which phono3py's mesh samples poorly, gives 7% of the conductivity. In grains of 100 nm, whose walls scatter every phonon, it is 1.61 W/(m K), or 93% as much. That includes 0.58 W/(m K) of tunnelling, which was calculated again with the walls' scattering added to the modes' widths. Of the heat in those grains, tunnelling aside, half is carried below 67 cm⁻¹ and nine tenths below 248, and the lowest three branches carry 40%. With tunnelling, the conductivity within such a grain is 1.30 W/(m K) along a, 1.24 along b and 2.28 along c. Tunnelling isn't calculated again for the mean values without four-phonon scattering and with one isotope of each element, but is held at 0.58 W/(m K).", "By the fitted force constants, the lowest optical mode at Γ is 38 cm⁻¹, moving the atoms mostly along c, with 69% of its kinetic energy on Ag, 16% on As and 15% on O (15% on O1); and the lowest mode of the waves that double the cell, at the zone-boundary point q = (1, 0, 0) ≡ (0, 1, 0), is 26 cm⁻¹, moving the atoms mostly along c, with 69% of its kinetic energy on Ag and 18% on O (18% on O1). Under 40 cm⁻¹ the fit can be off by tens of cm⁻¹, and can hide a weak instability. A mode can be low because its atoms are heavy, so these shares needn't show which atom is held most loosely.", "At 600 K its phonons are strongly damped. Heat then also shifts their frequencies, which is left out, and can change the value by a third or more.", "A separate calculation of its harmonic spectrum, by frozen waves, found no imaginary mode at its own wavevectors."]}, "run_times": {"this_property": ["Drawing of randomly displaced supercells: 2 s on 4 vCPUs (AMD EPYC).", "r²SCAN single point, 96 runs: from 9 s (42 atoms, 12 k-points) to 30 s (70 atoms, 18 k-points) on 16 vCPUs (AMD EPYC), summing to 21 min.", "r²SCAN single point, 8 runs: from 20 s (42 atoms, 2×2×2 k-mesh) to 24 s (56 atoms, 6 k-points) on 4 vCPUs (AMD EPYC), summing to 3.0 min.", "r²SCAN DFPT permittivity and Born charges with their ground state (14 atoms, 96 k-points, further k-points of its own for the field's response): 17 s on 16 vCPUs (AMD EPYC).", "phono3py and FourPhonon, phonon Boltzmann transport with three-phonon scattering and randomly sampled four-phonon processes, after a fit of force constants to given forces (14 atoms, 630 three-phonon q-points): 5.4 min on 16 vCPUs (AMD EPYC).", "Together these used 7.4 vCPU-hours."]}}